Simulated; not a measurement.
{"series": "Responses to fields and strains: Fluorite oxides with 1 Mg on cation sites and 1 W on cation sites, in a cell of 32 formula units, stress-free", "what_changes": "the host", "about": "These values are gathered from the members' own records, and the series may have further members that aren't given here. A pair of members is compared in the methods that have both. The methods disagree on it if two put it in opposite orders, each by more than any stated margin, and it's otherwise too close to tell if one is within that margin. Signs are counted likewise. A percentage is null where the mean size is within the margin. Agreement between methods doesn't show that they're right.", "quantities": [{"quantity": "the polar phase's mean static permittivity", "methods_and_checks": ["DFT, for one domain at 0 K, from structures that the learned potential PET-MAD proposed. Each functional has its own relaxations. Against measurements, the static permittivity of stress-free cells in r²SCAN+rVV10 had errors of −31 to +145% (8 values) in HfO2 and its alloys and −11 to +27% (6 values) in ZrO2 and its alloys."], "members": [{"member": "Hf0.5Zr0.5O2", "r²SCAN+rVV10": 23.6, "r²SCAN": 24.5, "PBEsol": 24.9, "LDA": 23.3, "HSE06": 23.6}, {"member": "HfO2", "r²SCAN+rVV10": 21.6, "r²SCAN": 22.5, "PBEsol": 23.0, "LDA": 21.7, "HSE06": 21.7}, {"member": "ZrO2", "r²SCAN+rVV10": 25.8, "r²SCAN": 26.9, "PBEsol": 27.1, "LDA": 25.1, "HSE06": 25.9}], "agreement": {"margin": 0.3, "all methods": {"on_each_member's_sign": {"agree": 3, "disagree": 0}, "on_each_pair's_order": {"agree": 3, "disagree": 0}}, "r²SCAN against r²SCAN+rVV10": {"on_each_member's_sign": {"agree": 3, "disagree": 0}, "on_each_pair's_order": {"agree": 3, "disagree": 0}, "mean_difference": 0.967, "mean_absolute_difference_as_percent_of_the_mean_size": 4.1, "mean_absolute_difference_in_changes_between_members_as_percent_of_their_mean_size": 4.8}, "PBEsol against r²SCAN+rVV10": {"on_each_member's_sign": {"agree": 3, "disagree": 0}, "on_each_pair's_order": {"agree": 3, "disagree": 0}, "mean_difference": 1.33, "mean_absolute_difference_as_percent_of_the_mean_size": 5.6, "mean_absolute_difference_in_changes_between_members_as_percent_of_their_mean_size": 2.4}, "LDA against r²SCAN+rVV10": {"on_each_member's_sign": {"agree": 3, "disagree": 0}, "on_each_pair's_order": {"agree": 3, "disagree": 0}, "mean_difference": -0.3, "mean_absolute_difference_as_percent_of_the_mean_size": 1.5, "mean_absolute_difference_in_changes_between_members_as_percent_of_their_mean_size": 19.0}, "HSE06 against r²SCAN+rVV10": {"on_each_member's_sign": {"agree": 3, "disagree": 0}, "on_each_pair's_order": {"agree": 3, "disagree": 0}, "mean_difference": 0.0667, "mean_absolute_difference_as_percent_of_the_mean_size": 0.3, "mean_absolute_difference_in_changes_between_members_as_percent_of_their_mean_size": 2.4}}}, {"quantity": "the polar phase's e33, in C/m²", "methods_and_checks": ["DFT, for one domain at 0 K, from structures that the learned potential PET-MAD proposed. Each functional has its own relaxations. Signs are for an axis along the polarisation, as counted from the fluorite structure. This quantity wasn't checked against measurements in HfO2 or ZrO2."], "members": [{"member": "Hf0.5Zr0.5O2", "r²SCAN+rVV10": -1.6, "r²SCAN": -1.55, "PBEsol": -1.5, "LDA": -1.63, "HSE06": -1.53}, {"member": "HfO2", "r²SCAN+rVV10": -1.43, "r²SCAN": -1.38, "PBEsol": -1.36, "LDA": -1.46, "HSE06": -1.42}, {"member": "ZrO2", "r²SCAN+rVV10": -1.77, "r²SCAN": -1.72, "PBEsol": -1.63, "LDA": -1.8, "HSE06": -1.67}], "agreement": {"margin": 0.015, "all methods": {"on_each_member's_sign": {"agree": 3, "disagree": 0}, "on_each_pair's_order": {"agree": 3, "disagree": 0}}, "r²SCAN against r²SCAN+rVV10": {"on_each_member's_sign": {"agree": 3, "disagree": 0}, "on_each_pair's_order": {"agree": 3, "disagree": 0}, "mean_difference": 0.05, "mean_absolute_difference_as_percent_of_the_mean_size": 3.1, "mean_absolute_difference_in_changes_between_members_as_percent_of_their_mean_size": 0.0}, "PBEsol against r²SCAN+rVV10": {"on_each_member's_sign": {"agree": 3, "disagree": 0}, "on_each_pair's_order": {"agree": 3, "disagree": 0}, "mean_difference": 0.103, "mean_absolute_difference_as_percent_of_the_mean_size": 6.5, "mean_absolute_difference_in_changes_between_members_as_percent_of_their_mean_size": 20.6}, "LDA against r²SCAN+rVV10": {"on_each_member's_sign": {"agree": 3, "disagree": 0}, "on_each_pair's_order": {"agree": 3, "disagree": 0}, "mean_difference": -0.03, "mean_absolute_difference_as_percent_of_the_mean_size": 1.9, "mean_absolute_difference_in_changes_between_members_as_percent_of_their_mean_size": 0.0}, "HSE06 against r²SCAN+rVV10": {"on_each_member's_sign": {"agree": 3, "disagree": 0}, "on_each_pair's_order": {"agree": 3, "disagree": 0}, "mean_difference": 0.06, "mean_absolute_difference_as_percent_of_the_mean_size": 3.8, "mean_absolute_difference_in_changes_between_members_as_percent_of_their_mean_size": 26.5}}}, {"quantity": "the polar phase's d33 with its plane clamped, in pm/V", "methods_and_checks": ["DFT, for one domain at 0 K, from structures that the learned potential PET-MAD proposed. Each functional has its own relaxations. Signs are for an axis along the polarisation, as counted from the fluorite structure. This quantity wasn't checked against measurements in HfO2 or ZrO2."], "members": [{"member": "Hf0.5Zr0.5O2", "r²SCAN+rVV10": -4.22, "r²SCAN": -4.08, "PBEsol": -4.1, "LDA": -4.32, "HSE06": -3.94}, {"member": "HfO2", "r²SCAN+rVV10": -3.62, "r²SCAN": -3.47, "PBEsol": -3.6, "LDA": -3.72, "HSE06": -3.55}, {"member": "ZrO2", "r²SCAN+rVV10": -4.83, "r²SCAN": -4.68, "PBEsol": -4.59, "LDA": -4.92, "HSE06": -4.39}], "agreement": {"margin": 0.05, "all methods": {"on_each_member's_sign": {"agree": 3, "disagree": 0}, "on_each_pair's_order": {"agree": 3, "disagree": 0}}, "r²SCAN against r²SCAN+rVV10": {"on_each_member's_sign": {"agree": 3, "disagree": 0}, "on_each_pair's_order": {"agree": 3, "disagree": 0}, "mean_difference": 0.147, "mean_absolute_difference_as_percent_of_the_mean_size": 3.5, "mean_absolute_difference_in_changes_between_members_as_percent_of_their_mean_size": 0.8}, "PBEsol against r²SCAN+rVV10": {"on_each_member's_sign": {"agree": 3, "disagree": 0}, "on_each_pair's_order": {"agree": 3, "disagree": 0}, "mean_difference": 0.127, "mean_absolute_difference_as_percent_of_the_mean_size": 3.0, "mean_absolute_difference_in_changes_between_members_as_percent_of_their_mean_size": 18.2}, "LDA against r²SCAN+rVV10": {"on_each_member's_sign": {"agree": 3, "disagree": 0}, "on_each_pair's_order": {"agree": 3, "disagree": 0}, "mean_difference": -0.0967, "mean_absolute_difference_as_percent_of_the_mean_size": 2.3, "mean_absolute_difference_in_changes_between_members_as_percent_of_their_mean_size": 0.8}, "HSE06 against r²SCAN+rVV10": {"on_each_member's_sign": {"agree": 3, "disagree": 0}, "on_each_pair's_order": {"agree": 3, "disagree": 0}, "mean_difference": 0.263, "mean_absolute_difference_as_percent_of_the_mean_size": 6.2, "mean_absolute_difference_in_changes_between_members_as_percent_of_their_mean_size": 30.6}}}, {"quantity": "the tetragonal phase's mean static permittivity", "methods_and_checks": ["DFT, for one domain at 0 K, from structures that the learned potential PET-MAD proposed. Each functional has its own relaxations. Against measurements, the static permittivity of stress-free cells in r²SCAN+rVV10 had errors of −31 to +145% (8 values) in HfO2 and its alloys and −11 to +27% (6 values) in ZrO2 and its alloys."], "members": [{"member": "Hf0.5Zr0.5O2", "note": "Its own record lists a doubt. In r²SCAN+rVV10 the tetragonal cell would deform if it were wholly free, so its permittivity is only that of a held cell. The other methods weren't tested for that. The tetragonal phase's ions don't respond linearly to fields of ±1 MV/cm in r²SCAN+rVV10, so its linear values may hold only for much smaller ones. The tetragonal phase's atoms moved further after its cell was relaxed, which leaves a stress of 0.9 GPa in PBEsol.", "LDA": 49.7}, {"member": "HfO2", "note": "No value in r²SCAN+rVV10. It relaxed to a structure nearer to the polar phase."}, {"member": "ZrO2", "note": "In HSE06 the tetragonal cell has distorted with the cell's own period, and only 77% of the Hf and Zr that could have eight bonds keep them. That can halve its permittivity. The other methods are in a less distorted form.", "r²SCAN+rVV10": 49.7, "r²SCAN": 57.7, "PBEsol": 52.4, "LDA": 45.2, "HSE06": 57.4}]}, {"quantity": "the monoclinic phase's mean static permittivity", "methods_and_checks": ["DFT, for one domain at 0 K, from structures that the learned potential PET-MAD proposed. Each functional has its own relaxations. Against measurements, the static permittivity of stress-free cells in r²SCAN+rVV10 had errors of −31 to +145% (8 values) in HfO2 and its alloys and −11 to +27% (6 values) in ZrO2 and its alloys."], "members": [{"member": "Hf0.5Zr0.5O2", "r²SCAN+rVV10": 19.0, "r²SCAN": 19.4, "PBEsol": 19.9, "LDA": 19.0, "HSE06": 18.6}, {"member": "HfO2", "r²SCAN+rVV10": 17.8, "r²SCAN": 18.2, "PBEsol": 18.8, "LDA": 18.0, "HSE06": 17.6}, {"member": "ZrO2", "r²SCAN+rVV10": 20.3, "r²SCAN": 20.6, "PBEsol": 21.1, "LDA": 19.9, "HSE06": 19.8}], "agreement": {"margin": 0.2, "all methods": {"on_each_member's_sign": {"agree": 3, "disagree": 0}, "on_each_pair's_order": {"agree": 3, "disagree": 0}}, "r²SCAN against r²SCAN+rVV10": {"on_each_member's_sign": {"agree": 3, "disagree": 0}, "on_each_pair's_order": {"agree": 3, "disagree": 0}, "mean_difference": 0.367, "mean_absolute_difference_as_percent_of_the_mean_size": 1.9, "mean_absolute_difference_in_changes_between_members_as_percent_of_their_mean_size": 4.0}, "PBEsol against r²SCAN+rVV10": {"on_each_member's_sign": {"agree": 3, "disagree": 0}, "on_each_pair's_order": {"agree": 3, "disagree": 0}, "mean_difference": 0.9, "mean_absolute_difference_as_percent_of_the_mean_size": 4.7, "mean_absolute_difference_in_changes_between_members_as_percent_of_their_mean_size": 8.0}, "LDA against r²SCAN+rVV10": {"on_each_member's_sign": {"agree": 3, "disagree": 0}, "on_each_pair's_order": {"agree": 3, "disagree": 0}, "mean_difference": -0.0667, "mean_absolute_difference_as_percent_of_the_mean_size": 1.1, "mean_absolute_difference_in_changes_between_members_as_percent_of_their_mean_size": 24.0}, "HSE06 against r²SCAN+rVV10": {"on_each_member's_sign": {"agree": 3, "disagree": 0}, "on_each_pair's_order": {"agree": 3, "disagree": 0}, "mean_difference": -0.367, "mean_absolute_difference_as_percent_of_the_mean_size": 1.9, "mean_absolute_difference_in_changes_between_members_as_percent_of_their_mean_size": 12.0}}}]}